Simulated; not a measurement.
{"formula": "Ti2MnSi2", "space_group": "Immm", "property": "orbital make-up of the electronic states", "method": {"name": "r²SCAN, with Löwdin's projections of the states", "program": "our DFT code", "known_error": "In our tests on 61 crystals, our DFT code and VASP agreed within 0.05 eV on a centre and 1 point on a share nine times in ten, but another choice of orbitals often changes a share by 10 to 60% of itself, and typically moves a centre by 0.1 eV, or by 0.3 for an early metal's d and 0.7 for a metal's p."}, "notes": ["Our DFT code projects the states on free atoms' orbitals, made orthogonal by Löwdin's method, and our own script averages over energy, so counts and shares are approximate.", "A shell's centre is the mean energy of the middle 80% of its filled states, over all its element's atoms, and its marks are the means around their 10% and 90% points. Its count includes its share of the bonds, so a formally empty shell has one too.", "Energies are from the Fermi level, and states are counted down to −12 eV, or −17 for Ti 3d and Si 3p. A shell may have gaps between its marks, so its centre is a mean and needn't be a level. Weight in a distant band can pull a mark far out, and the centre too.", "Densities of states are of both spins, and are converged to about 5%, except beside narrow peaks and in dips. Those at the Fermi level are averaged over about 0.1 eV, so beside a steep edge they take in its tail.", "The rest of the states lies in shells that aren't named, such as most elements' outer s, or in no orbital, as between the atoms. Most metals' empty p shells aren't projected on, so their neighbours' counts and shares take in part of that weight.", "The remaining notes are on the crystal's structure and ground state.", "r²SCAN can give a metal moments that are too large, or that the real one lacks, and can choose the wrong order."], "values": {"filled_shells": {"Ti 3d": {"electrons_per_atom": 3.0, "centre_eV": -1.64, "lower_mark_eV": -5.0, "upper_mark_eV": -0.3}, "Mn 3d": {"electrons_per_atom": 5.8, "centre_eV": -2.66, "lower_mark_eV": -4.5, "upper_mark_eV": -0.7}, "Si 3p": {"electrons_per_atom": 3.1, "centre_eV": -3.68, "lower_mark_eV": -7.2, "upper_mark_eV": -1.5}}, "states_at_the_fermi_level_per_eV_per_atom": 0.29, "mean_states_per_eV_per_atom_in_ranges_from_the_fermi_level": {"−1.5 to 0 eV": 0.76, "−0.3 to 0 eV": 0.45, "0 to 0.3 eV": 0.39, "0 to 1.5 eV": 0.69}, "shares_at_the_fermi_level_percent": {"Ti 3d": 61, "Mn 3d": 23, "Si 3p": 10, "the rest": 6}, "states_at_the_fermi_level_per_eV_per_atom_of_its_element": {"Ti 3d": 0.45, "Mn 3d": 0.33, "Si 3p": 0.07}}, "structure": {"cell": {"a": 3.722, "b": 5.213, "c": 7.467}, "sites": [["Ti", "4i", 0, 0, 0.2968], ["Mn", "2b", 0, 0.5, 0.5], ["Si", "4g", 0, 0.277, 0]], "relaxed_in": "r²SCAN", "starting_structure": "a calculated one from the Alexandria database"}, "ground_state": {"method": "r²SCAN", "program": "our DFT code", "energy_above_hull_meV_per_atom": 53, "magnetic_order": "antiferromagnetic"}, "notes_on_the_results": {"notes": ["Within 1.5 eV of the Fermi level the density of states, per eV and atom and averaged over about 0.1 eV, is highest (1.20) at −0.40 eV. It stays above half of that from −1.48 to −0.23 eV. Within 1.5 eV of the Fermi level it is lowest (0.29) at +0.05 eV."]}, "run_times": {"this_property": ["Our DFT code, r²SCAN single point with density of states (10 atoms, 350 k-points, 2,106-point k-mesh for the density of states, spin-polarised): 46 s on 16 vCPUs (Intel Xeon)."]}}